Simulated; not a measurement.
{"formula": "MoCl5", "space_group": "P-1", "property": "refractive index and optical absorption", "method": {"name": "r²SCAN+U+rVV10 by independent particles, moved to HSE06's gap, without excitons, local fields, phonons or spin–orbit coupling", "program": "dft", "known_error": "We have no test on magnets, and in our tests on 54 other crystals with direct gaps over 1.2 eV, it missed the refractive index measured below the gap by 3% on average."}, "notes": ["In a magnet one shift for all transitions is crude, and those within an ion's own shell, which colour many such crystals, are missing.", "The onsets share the error of HSE06's gap. In our one test on a magnet of a 4d or 5d metal HSE06's gap was about 2 eV wider than the measured one, and in 44 magnetic insulators of 3d metals it missed by 0.7 eV on average.", "Coordinates of k are in the reciprocal axes of the conventional cell.", "The remaining notes are on the crystal's structure and ground state.", "r²SCAN+U+rVV10 can choose the wrong magnetic order, or give one to a crystal that really has none."], "caution": "Some of these results are doubtful; see the notes after them.", "structure": {"cell": {"a": 6.039, "b": 6.549, "c": 8.998, "alpha": 108.37, "beta": 90.77, "gamma": 115.96}, "sites": [["Mo", "2i", 0.1035, 0.2133, 0.2168], ["Cl", "2i", 0.0631, 0.8079, 0.5603], ["Cl", "2i", 0.1283, 0.6291, 0.8568], ["Cl", "2i", 0.2547, 0.1957, 0.9549], ["Cl", "2i", 0.301, 0.9953, 0.2385], ["Cl", "2i", 0.4398, 0.5807, 0.3429]], "relaxed_in": "r²SCAN+U+rVV10 (U = 2.7 eV on Mo)", "starting_structure": "a measured one from the Crystallography Open Database"}, "values": {"refractive_index_at_long_wavelengths": 2.39, "electronic_permittivity": 5.73, "refractive_index_at_589_nm": 2.72, "refractive_index_at_589_nm_by_polarisation": {"at 63° from a": 2.36, "at 42° from a": 2.56, "at 28° from b": 3.17}, "birefringence_at_long_wavelengths": 0.343, "birefringence_at_589_nm": 0.81, "abbe_number": null, "onset_of_direct_absorption_at_1_per_μm_eV": 1.41, "onset_above_band_gap_eV": 0.13, "onset_of_direct_absorption_at_10_per_μm_eV": 2.23, "direct_absorption_at_589_nm_per_μm": 3.7, "efficiency_of_an_ideal_solar_cell_0.5_μm_thick_by_direct_absorption_percent": 29.6}, "ground_state": {"method": "r²SCAN+U+rVV10", "program": "dft", "energy_above_hull_meV_per_atom": 0, "magnetic_order": "ferromagnetic", "kind_of_order_is_decided_in_this_method": false}, "notes_on_the_results": {"notes": ["Every transition is moved up by 0.53 eV, which makes the least direct gap 1.34 eV, as in HSE06. The band gap in HSE06 is 1.28 eV, and without phonons nothing is absorbed between the two.", "The transition across r²SCAN+U+rVV10's least direct gap, at a point near k = (0.17, 0.23, 0.2), is weak: its Kane energy 2|p|²/m is 0.02 eV, as a mean over polarisations. No transition at that point up to 3.0 eV higher has a mean Kane energy of 1 eV.", "Some polarisation reaches 1 per μm at 1.36 eV, and at 1.54 eV all of them do, a spread of 0.17 eV. The first polarisation lies at 39° from c and the last at 38° from b, 87° apart.", "Up to 8 eV, the mean ε₂, smoothed by 0.1 eV, has 5 peaks, of which the lowest in energy and the most prominent are 1.7 at 1.7 eV, 4.7 at 3.4 eV, 3.6 at 5.7 eV and 4.5 at 7.0 eV.", "Light of 589 nm lies above the direct gap, so the index there is the real part of a complex one, which we haven't tested and which can change fast with the wavelength. The mean index rises by 0.2122 from 656 to 486 nm, for an Abbe number of 8.1, which doesn't count, since the crystal absorbs at or near those wavelengths.", "Sunlight (AM1.5G) offers 36.5 mA/cm² above the band gap of 1.28 eV, of which a film 500 nm thick on a mirror, with no reflection at its front, absorbs 32.8 by direct transitions. With only the radiative loss of a perfect absorber with that gap, a film's efficiency would be 29.6%.", "The remaining notes are on the crystal's structure and ground state.", "The magnetic order is undecided, since the lowest states are too close to rank with confidence.", "The gap depends on the order: in r²SCAN+U+rVV10 and on the same k-points, another state, with opposed spins and no net moment, has a gap that is 0.21 eV wider.", "A U works against bonds between atoms of Mo or W, and favours moments in their place. In this crystal, atoms of Mo or W have moments, and their polyhedra share edges or faces. Not all such neighbours really bond. But if these do, their moments, their couplings and the gap may be false, and a form with shorter bonds may be more stable.", "The gap in r²SCAN+U+rVV10 may be too narrow, but a U on Mo or W can also open a gap in a crystal that is really a metal."]}, "run_times": {"this_property": ["HSE06 single point with band energies (12 atoms, 24 k-points, bands at 7 k-points, spin-polarised): 40 s on 16 vCPUs (AMD EPYC).", "r²SCAN+U+rVV10 single point with independent-particle optics (12 atoms, 144 k-points, 72-point k-mesh for the optics, 115 bands, k·p interpolation between the k-points, spin-polarised): 44 s on 16 vCPUs (AMD EPYC).", "r²SCAN+U+rVV10 single point with independent-particle optics (12 atoms, 144 k-points, 1 k-point for the optics, 29 empty bands, spin-polarised): 59 s on 16 vCPUs (AMD EPYC).", "Together these used 38 vCPU-minutes."]}}